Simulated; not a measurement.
{"formula": "PrCuSi", "space_group": "P6_3/mmc", "property": "vacancy", "of": {"defect": "Cu vacancy", "charge": 0}, "method": {"name": "r²SCAN supercell, relaxed in a fixed cell", "program": "our DFT code", "known_error": "In 25 pure metals the vacancy's energy was 0.3 eV from the measured one on average and up to 1.1 eV off; no alloy or metallic compound was checked, and of magnetic compounds only two oxides, whose O vacancies were 0.3 and 0.9 eV too high."}, "notes": ["It is in a supercell of 48 atoms that repeats every 11.0 Å.", "The 4f electrons of Pr are held in the core, so their moments are left out, and their number can't change beside a vacancy.", "In the compound the chemical potential of Cu is at most its element's, and wherever it is lower, the vacancy costs less by as much.", "The remaining notes are on the crystal's structure and ground state.", "Pr is calculated as trivalent, with its 4f electrons held in the core, so their moment and levels are left out. Its PAW file is pslibrary's, regenerated with an added f projector that was set by agreement with VASP."], "caution": "The crystal's structure or ground state is in some doubt; see the notes after the results.", "values": {"formation_energy_with_its_atom_put_in_its_element_eV": 1.23, "the_same_with_no_atom_moved_eV": 1.36, "element_as": "fcc Cu (space group Fm-3m)", "change_of_net_moment_without_4f_moments_muB": 0.0}, "structure": {"cell": {"a": 4.171, "c": 8.263}, "sites": [["Pr", "2a", 0, 0, 0], ["Cu", "2c", "1/3", "2/3", 0.25], ["Si", "2d", "1/3", "2/3", 0.75]], "relaxed_in": "r²SCAN", "starting_structure": "a measured one from the Crystallography Open Database"}, "ground_state": {"method": "r²SCAN", "program": "our DFT code", "energy_above_hull_meV_per_atom": 0, "magnetic_order_without_4f_moments": "none"}, "notes_on_the_results": {"notes": ["Relaxing moves the nearest atoms: 3 Si by 0.12 Å outwards.", "A learned potential (PET-OMat) gave DFT its first guess, and found no other low minimum by pushing the atoms around this vacancy.", "The remaining notes are on the crystal's structure and ground state.", "Learned potentials relaxed some other structures of this formula and put them higher, and DFT didn't calculate them, so one may still be lower."]}, "run_times": {"this_property": ["The learned potential PET-OMat, relaxations of a supercell with a vacancy (47 atoms, 1 defect position): 26 s on 16 vCPUs (Intel Xeon).", "Our DFT code, r²SCAN relaxation in a fixed cell, 2 runs (16 k-points, 4 steps): 32 s (47 atoms) and 38 s (48 atoms) on 16 vCPUs (Intel Xeon).", "Our DFT code, r²SCAN single point, 4 runs (47 atoms): from 33 s (16 k-points, spin-polarised) to 86 s (144 k-points) on 16 vCPUs (Intel Xeon), summing to 3.6 min.", "Our DFT code, r²SCAN single point, 2 runs (6 atoms): 12 s (128 k-points) and 29 s (1,152 k-points) on 4 vCPUs (Intel Xeon).", "Together these used 86 vCPU-minutes.", "Its runs, timed or not, include those on the perfect crystal, but not any shared ones behind its element's energy."]}}